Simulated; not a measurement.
{"material": "amorphous SiO₂/largely crystalline HfO₂ with an oxide layer of 75% Pa and 25% Eu", "family": "dipole layers between amorphous silica and largely crystalline hafnia", "design": {"dopant": "Pa", "codopant": "Eu", "share": 25}, "added_cations_1e14_per_cm2": {"Eu": 1.81, "Pa": 5.44}, "method": "Learned potentials made this structure. NEP89 quenched the two films, and PET-MAD relaxed them, and then, with every mass set to 25 u, melted the middle of the stack at 5000 K, held it at 3200 K for 4.5 ps, cooled it to 1400 K in 9 ps and then to 100 K, and relaxed it. r²SCAN in VASP at 420 eV (PAW, Γ point, dipole correction) then relaxed it for up to 12 steps, towards 0.12 eV/Å. Atoms tagged 0 stayed where the potentials put them, and those tagged 2 moved as one body. A threshold shift is the vacuum step of a blank, which is the same stack with a layer of HfO₂, less this stack's. The learned potential is poor for open 4f shells, so it melted Y in place of Eu, and only the DFT relaxation tells the two apart. There Eu is trivalent, with its 4f electrons held in the core, so their levels are left out of the gap. Our DFT code has no PAW file of Eu, Gd or Yb with 4f in the core, so VASP calculated these cells. The undoped ones are our DFT code's.", "check_against_measurements": "This method missed its check: for six elements, differences between mean shifts were 0.32 V off, where 0.25 was allowed and predicting no change gives 0.44. That supports a large change's direction, and not its size. The other quantities are unchecked. No measured shift was compared for Eu. No measured shift was compared for Pa.", "limits": "There is no silicon channel, gate metal or fixed charge, and the layer was put at the interface by hand. The potentials have no explicit long-range electrostatics. PET-MAD's energies favour large dipoles more than r²SCAN's do, so it probably exaggerates differences between layers. The slab's free faces can set its gap. The melt's height is fixed by an assumed volume for each oxide, which the added thickness mostly repeats.", "note": "This is one small glass. Its step scatters from glass to glass by 0.6 to 1.2 V, depending on the layer, so only the mean of many is a prediction. A state's shares are of its weight inside VASP's PAW spheres, and another division would give other shares.", "zero_of_the_shifts": "The blank only adds HfO₂ to HfO₂, which should shift nothing, yet its vacuum step lies 0.26 ± 0.05 V from that of the stack with no layer, for an unknown cause. So the zero of these shifts is unsure by about that much, and those from the blank were mostly more negative than the measured ones.", "threshold_shift_of_all_cells_V": {"mean": -0.34, "standard_error": 0.055, "cells": 128, "mean_from_the_stack_with_no_layer": -0.075}, "r2SCAN": {"vacuum_step_hafnia_less_silica_eV": -0.54, "slab_gap_eV": 2.78, "highest_filled_state_shares": {"O": 0.95, "Si": 0.0, "Hf": 0.05, "Eu": 0.0, "Pa": 0.0}, "lowest_empty_state_shares": {"O": 0.03, "Si": 0.0, "Hf": 0.0, "Eu": 0.0, "Pa": 0.96}, "threshold_shift_V": -1.104, "largest_force_left_eV_per_angstrom": 0.131, "dopants": {"Eu": {"effective_coordination_number": 5.42, "oxygen_bond_angstrom": 2.328, "share_of_its_oxygens_on_Si": 0.7, "share_of_its_oxygens_on_Hf": 0.1}, "Pa": {"effective_coordination_number": 5.28, "oxygen_bond_angstrom": 2.183, "share_of_its_oxygens_on_Si": 0.3, "share_of_its_oxygens_on_Hf": 0.52}}, "Si_O_Si_bridges": 41, "oxygens_on_one_Si": 14, "O_O_bonds": 0}, "structure_from_the_learned_potentials": {"cell_angstrom": [10.5, 10.5, 29.0], "elements": "O Si Si O O Si Si O O Si O O Si O O O O O Si O O O O O O O O O Si O O Si O O O Si Si O O O Si O O O Si O O Si O O Si Si Si O Si O O O O Si O O Si Si Si O Si Si O O O O O O Hf O Hf Hf O O O O Hf Hf O Hf O O O O O O Hf Hf O O Hf Hf O O Hf O O Hf Hf O O O O Hf Hf O O Hf O O Hf O O O O O Hf O O Hf O Hf O Hf O O O O Hf O O O Hf O O O O Hf O O O Eu O O Pa O Pa O O Pa O O Pa Pa O O Eu O O O O Pa O O", "tags": "01110100000101101000111101010101000000001111011110100011100101011101100111221122212122111222121122112212222111121121112212121211122222121122112111111111111111111111111111", "positions_angstrom": [[0.079, 10.281, 7.43], [4.246, 2.727, 12.792], [5.797, 6.256, 12.918], [0.815, 3.497, 9.549], [1.404, 2.57, 7.227], [7.13, 2.966, 8.872], [5.028, 10.358, 6.795], [2.867, 2.865, 5.116], [10.083, 4.404, 7.45], [9.795, 4.608, 5.839], [2.537, 8.238, 8.199], [8.614, 3.237, 9.556], [1.362, 2.436, 5.605], [4.35, 6.193, 13.606], [8.519, 9.093, 14.352], [9.0, 10.304, 5.271], [5.952, 6.0, 15.965], [5.268, 10.115, 8.374], [1.043, 3.939, 8.026], [8.203, 4.44, 5.488], [8.068, 9.716, 9.199], [5.698, 6.01, 11.301], [1.599, 10.229, 11.796], [0.267, 9.088, 9.758], [4.459, 1.349, 6.491], [9.54, 10.33, 12.106], [0.972, 0.906, 5.215], [6.154, 10.075, 10.91], [0.024, 10.211, 5.793], [1.486, 5.751, 12.691], [4.045, 9.175, 6.262], [6.565, 10.429, 9.385], [6.815, 3.069, 7.271], [0.403, 8.743, 5.272], [2.076, 5.134, 7.632], [9.358, 0.05, 8.483], [3.682, 5.298, 7.854], [0.218, 3.483, 5.078], [10.279, 6.094, 5.389], [7.656, 1.917, 5.152], [5.074, 4.778, 10.483], [0.249, 7.967, 12.132], [6.803, 5.048, 13.43], [2.676, 2.532, 13.091], [0.621, 7.326, 6.012], [3.986, 5.304, 9.431], [3.355, 0.454, 15.823], [6.153, 0.612, 12.154], [6.626, 7.64, 13.031], [2.228, 7.192, 5.801], [6.525, 7.399, 16.485], [4.264, 2.882, 5.963], [7.805, 0.562, 6.017], [8.265, 0.832, 7.562], [0.226, 9.448, 11.44], [6.336, 4.129, 9.688], [6.401, 10.266, 13.539], [6.435, 10.212, 6.012], [4.238, 3.925, 7.22], [0.47, 6.44, 11.575], [4.31, 6.599, 7.1], [9.634, 5.564, 11.574], [3.308, 7.849, 6.81], [10.068, 2.586, 10.085], [1.067, 7.865, 8.919], [10.031, 1.088, 9.523], [7.058, 3.302, 5.7], [6.96, 8.814, 14.06], [1.138, 6.684, 10.054], [5.545, 3.432, 5.083], [0.199, 7.421, 7.596], [4.49, 3.692, 11.512], [6.186, 7.783, 18.024], [1.589, 7.384, 19.852], [4.145, 3.768, 22.396], [0.263, 3.771, 23.87], [2.969, 7.341, 18.348], [5.547, 8.981, 19.767], [5.56, 5.523, 21.913], [3.031, 5.518, 22.108], [2.705, 0.267, 23.919], [6.834, 7.356, 20.303], [6.808, 2.018, 23.496], [8.194, 7.072, 18.838], [8.282, 5.519, 22.108], [6.809, 9.017, 23.496], [9.631, 0.338, 20.188], [9.744, 2.114, 18.217], [1.337, 8.998, 17.767], [7.954, 7.267, 23.92], [5.514, 3.771, 23.868], [5.558, 2.021, 21.911], [0.559, 5.524, 19.753], [1.56, 9.016, 23.498], [3.968, 9.16, 18.344], [9.677, 3.782, 20.242], [1.559, 5.517, 23.499], [4.146, 7.269, 22.397], [8.164, 7.31, 16.648], [8.065, 4.053, 16.406], [1.559, 2.018, 23.496], [0.264, 0.271, 23.87], [9.439, 0.05, 16.425], [9.397, 3.768, 22.396], [9.396, 7.27, 22.396], [0.263, 7.273, 23.872], [0.309, 2.022, 21.913], [4.427, 0.205, 20.383], [4.453, 1.376, 18.115], [6.454, 4.197, 15.329], [5.487, 5.634, 19.822], [3.032, 9.017, 22.108], [7.292, 1.772, 12.199], [8.547, 3.826, 18.27], [7.955, 0.267, 23.919], [1.724, 3.821, 19.709], [8.421, 0.495, 18.368], [1.675, 5.691, 17.938], [2.704, 7.265, 23.921], [3.031, 2.02, 22.107], [4.182, 5.627, 18.249], [8.281, 9.019, 22.108], [2.704, 0.184, 17.885], [2.705, 3.768, 23.922], [9.634, 7.267, 20.311], [9.395, 0.269, 22.395], [6.807, 0.072, 17.111], [5.578, 1.78, 19.789], [5.036, 3.35, 16.581], [4.144, 0.269, 22.395], [5.513, 0.273, 23.869], [0.31, 5.523, 21.914], [8.282, 2.019, 22.106], [5.513, 7.272, 23.872], [0.346, 9.072, 19.737], [0.31, 9.022, 21.912], [0.568, 1.42, 14.191], [7.211, 2.308, 18.708], [6.81, 5.517, 23.498], [5.56, 9.022, 21.913], [4.238, 7.284, 20.208], [4.784, 3.702, 20.169], [7.955, 3.767, 23.921], [0.6, 2.124, 19.714], [3.169, 7.355, 16.265], [5.111, 2.999, 14.098], [9.62, 5.613, 18.348], [0.91, 3.66, 13.694], [1.624, 0.284, 19.641], [1.883, 2.118, 17.764], [2.399, 0.134, 13.723], [1.123, 9.273, 14.724], [5.502, 1.168, 16.096], [6.584, 1.56, 9.403], [2.158, 4.382, 15.474], [10.039, 8.618, 16.071], [9.184, 8.949, 18.469], [9.16, 3.242, 13.871], [2.466, 7.032, 14.444], [2.904, 3.999, 17.414], [6.105, 8.56, 15.42], [7.153, 5.196, 18.885], [8.23, 4.022, 11.983], [7.265, 1.87, 15.155], [0.435, 6.899, 15.397], [10.092, 2.712, 11.667], [3.411, 8.847, 13.588], [8.968, 1.113, 13.851], [4.628, 1.175, 12.327], [6.884, 10.496, 19.697]]}, "structure_after_r2SCAN": {"cell_angstrom": [10.5, 10.5, 29.0], "elements": "O Si Si O O Si Si O O Si O O Si O O O O O Si O O O O O O O O O Si O O Si O O O Si Si O O O Si O O O Si O O Si O O Si Si Si O Si O O O O Si O O Si Si Si O Si Si O O O O O O Hf O Hf Hf O O O O Hf Hf O Hf O O O O O O Hf Hf O O Hf Hf O O Hf O O Hf Hf O O O O Hf Hf O O Hf O O Hf O O O O O Hf O O Hf O Hf O Hf O O O O Hf O O O Hf O O O O Hf O O O Eu O O Pa O Pa O O Pa O O Pa Pa O O Eu O O O O Pa O O", "tags": "01110100000101101000111101010101000000001111011110100011100101011101100111221122212122111222121122112212222111121121112212121211122222121122112111111111111111111111111111", "positions_angstrom": [[0.079, 10.281, 7.43], [4.192, 2.788, 12.724], [5.776, 6.347, 12.832], [0.81, 3.499, 9.55], [1.404, 2.57, 7.227], [7.127, 2.947, 8.859], [5.028, 10.358, 6.795], [2.867, 2.865, 5.116], [10.083, 4.404, 7.45], [9.795, 4.608, 5.839], [2.537, 8.238, 8.199], [8.617, 3.243, 9.494], [1.362, 2.436, 5.605], [4.299, 6.351, 13.451], [8.45, 9.167, 14.271], [9.0, 10.304, 5.271], [5.966, 5.903, 15.838], [5.268, 10.115, 8.374], [1.043, 3.939, 8.026], [8.203, 4.44, 5.488], [8.066, 9.707, 9.189], [5.757, 6.028, 11.22], [1.533, 10.356, 11.762], [0.249, 9.094, 9.736], [4.459, 1.349, 6.491], [9.461, 10.316, 12.032], [0.972, 0.906, 5.215], [6.111, 10.076, 10.901], [0.024, 10.211, 5.793], [1.454, 5.744, 12.643], [4.045, 9.175, 6.262], [6.561, 10.412, 9.383], [6.815, 3.069, 7.271], [0.403, 8.743, 5.272], [2.076, 5.134, 7.632], [9.358, 0.05, 8.483], [3.682, 5.298, 7.854], [0.218, 3.483, 5.078], [10.279, 6.094, 5.389], [7.656, 1.917, 5.152], [5.069, 4.806, 10.448], [0.374, 8.011, 12.107], [6.777, 5.159, 13.374], [2.627, 2.62, 13.079], [0.621, 7.326, 6.012], [3.982, 5.347, 9.416], [3.289, 0.472, 15.711], [6.061, 0.639, 12.116], [6.602, 7.741, 12.879], [2.228, 7.192, 5.801], [6.5, 7.315, 16.339], [4.264, 2.882, 5.963], [7.805, 0.562, 6.017], [8.265, 0.832, 7.562], [0.205, 9.497, 11.405], [6.32, 4.091, 9.693], [6.281, 10.321, 13.527], [6.435, 10.212, 6.012], [4.238, 3.925, 7.22], [0.487, 6.468, 11.524], [4.31, 6.599, 7.1], [9.599, 5.685, 11.451], [3.308, 7.849, 6.81], [10.056, 2.588, 10.075], [1.07, 7.882, 8.907], [10.036, 1.095, 9.508], [7.058, 3.302, 5.7], [6.897, 8.864, 13.98], [1.178, 6.7, 10.025], [5.545, 3.432, 5.083], [0.199, 7.421, 7.596], [4.408, 3.77, 11.466], [6.152, 7.675, 17.88], [1.579, 7.329, 19.638], [4.136, 3.683, 22.19], [0.254, 3.686, 23.664], [2.986, 7.219, 18.147], [5.531, 8.897, 19.591], [5.551, 5.438, 21.707], [3.022, 5.433, 21.902], [2.696, 0.182, 23.712], [6.836, 7.28, 20.122], [6.8, 1.932, 23.29], [8.189, 6.986, 18.67], [8.273, 5.434, 21.902], [6.8, 8.932, 23.29], [9.606, 0.259, 19.99], [9.695, 2.022, 18.055], [1.292, 8.981, 17.585], [7.945, 7.182, 23.714], [5.505, 3.686, 23.662], [5.549, 1.936, 21.704], [0.556, 5.47, 19.572], [1.551, 8.931, 23.291], [3.943, 9.062, 18.187], [9.678, 3.698, 20.047], [1.55, 5.432, 23.292], [4.137, 7.184, 22.191], [8.145, 7.278, 16.477], [8.168, 4.081, 16.288], [1.55, 1.932, 23.29], [0.255, 0.186, 23.663], [9.404, 0.039, 16.267], [9.388, 3.683, 22.19], [9.387, 7.185, 22.19], [0.254, 7.188, 23.666], [0.3, 1.937, 21.706], [4.406, 0.13, 20.171], [4.385, 1.381, 17.963], [6.574, 4.143, 15.19], [5.494, 5.572, 19.636], [3.023, 8.932, 21.902], [7.236, 1.765, 12.16], [8.551, 3.748, 18.145], [7.946, 0.182, 23.712], [1.708, 3.725, 19.538], [8.388, 0.42, 18.192], [1.728, 5.578, 17.839], [2.695, 7.18, 23.714], [3.022, 1.935, 21.901], [4.202, 5.546, 18.072], [8.272, 8.934, 21.902], [2.67, 0.078, 17.808], [2.696, 3.682, 23.715], [9.629, 7.191, 20.119], [9.386, 0.184, 22.189], [6.756, 0.001, 16.95], [5.576, 1.695, 19.622], [5.177, 3.273, 16.458], [4.136, 0.184, 22.189], [5.504, 0.188, 23.663], [0.301, 5.438, 21.707], [8.272, 1.934, 21.9], [5.504, 7.186, 23.665], [0.333, 8.981, 19.561], [0.301, 8.936, 21.706], [0.437, 1.468, 14.104], [7.181, 2.23, 18.511], [6.801, 5.432, 23.291], [5.551, 8.936, 21.707], [4.239, 7.204, 20.021], [4.75, 3.622, 19.938], [7.946, 3.682, 23.714], [0.559, 1.998, 19.544], [3.126, 7.328, 16.082], [5.142, 3.03, 13.97], [9.621, 5.549, 18.191], [0.809, 3.764, 13.836], [1.601, 0.15, 19.55], [1.806, 1.947, 17.752], [2.317, 0.311, 13.682], [1.132, 9.303, 14.61], [5.47, 1.196, 16.019], [6.596, 1.542, 9.395], [2.116, 3.976, 15.653], [9.994, 8.605, 15.944], [9.179, 8.866, 18.265], [8.982, 3.303, 13.794], [2.432, 7.297, 14.214], [2.929, 3.802, 17.516], [6.046, 8.485, 15.302], [7.175, 5.112, 18.759], [8.142, 4.148, 11.833], [7.245, 1.89, 15.09], [0.461, 6.922, 15.208], [10.005, 2.733, 11.652], [3.393, 9.043, 13.43], [8.862, 1.178, 13.743], [4.543, 1.237, 12.218], [6.856, 10.42, 19.518]]}, "run_times": ["melt and quench of 2 cells with the learned potential PET-MAD, 64 runs (170 atoms): 2,748 to 5,863 s each on 4 vCPUs (AMD EPYC, Intel Xeon).", "r²SCAN relaxation in VASP, 128 runs (170 atoms): 1,240 to 6,112 s each on 16 vCPUs (AMD EPYC, Intel Xeon).", "HSE06 single point in VASP, 4 runs (170 atoms): 1,778 to 3,280 s each on 16 vCPUs (AMD EPYC)."]}